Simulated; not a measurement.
{"material": "amorphous Al₇₄Hf₁₆Lu₁₀ oxide", "family": "amorphous high-κ oxides", "design": {"base": "Al", "second": "Hf", "second_percent": 16, "third": "Lu", "third_percent": 10, "fourth": null, "fourth_percent": 0, "nitrogen": 0}, "nominal_atomic_percent": {"Al": 28.68, "Hf": 6.2, "Lu": 3.88, "O": 61.24}, "method": "One cell of this glass, which learned potentials quenched from the melt and DFT then relaxed. One cell's values scatter about the glass's. Springs kept the hot anions from pairing. So fast a quench leaves more disorder than a real glass has, and the composition may really crystallise or unmix. VASP then calculated the cells in r²SCAN+rVV10 at one k-point, without spin. A cell counts as relaxed if no force is over 0.15 eV/Å. A learned potential proposes how the ions follow a strain or a field, and directions in which it slides are pinned. That can leave one cell's modulus a fifth too high. The moduli are Voigt's averages, an upper bound. Neighbours are counted within 1.32 times the cation's usual distance to its three nearest anions, and their means are over the cations. The mean bond length averages each kind of bond's median. The formation energy is from the elements' crystals and molecules, whose runs had their own cutoff and k-meshes, with no correction. The electrons' responses are plain r²SCAN's. The spectrum is of independent electrons on a finer mesh, with the empty bands raised by HSE06's shift. Tauc's line is fitted where α is 30,000 to 200,000 per cm, and no gap is given where it ends well below the cells' lowest transitions. The index is at 633 nm, from ε∞ in a finite field, with that spectrum's dispersion.", "check_against_measurements": {"summary": "Against measurements on dense films and bulk glasses of oxides and oxynitrides, this method's mean error, and its root-mean-square error in a change, were: density 1% low and 5% (45 cases); Young's modulus 18% low and 21% (29 cases); index 1% high and 3% (34 cases); dielectric constant κ 3% low and 37% (76 cases); Tauc gap 13% low and 23% (31 cases, and 1 with no value). Over amorphous materials of all sorts, they were 1% high and 2% for 50 bond lengths, and 1% high and 13% for 53 coordination numbers. No formation energy or thermal conductivity was compared.", "properties": {"density": {"bar": "met", "least_change_taken_as_resolved": "12%"}, "Young's modulus": {"bar": "missed, with an error in a change of 21% (23% among films), against a bar of 11% and 64% for predicting no change", "least_change_taken_as_resolved": "26%"}, "refractive index": {"bar": "missed, with an error in a change of 4.1% among films, against a bar of 3.5% and 19% for predicting no change", "least_change_taken_as_resolved": "7%"}, "dielectric constant κ": {"bar": "missed, with an error in a change of 37% (45% among films), against a bar of 15% and 90% for predicting no change", "least_change_taken_as_resolved": "57%"}, "Tauc gap": {"bar": "missed, with an error in a change of 23%, against a bar of 9% and 39% for predicting no change", "least_change_taken_as_resolved": "26%"}, "mean bond length": {"bar": "missed, with an error in a change of 2.7% among films, against a bar of 2% and 22% for predicting no change", "least_change_taken_as_resolved": "4%"}, "mean coordination number": {"bar": "missed, with an error in a change of 13% (15% among films), against a bar of 10% and 69% for predicting no change", "least_change_taken_as_resolved": "17%"}}}, "atoms_in_the_cell": {"Al": 29, "Hf": 7, "Lu": 3, "O": 62}, "density_g_per_cm3": 5.149, "youngs_modulus_gpa": 147.795, "mean_coordination": 5.051, "mean_bond_length_angstrom": 1.926, "formation_energy_ev_per_atom": -3.366, "static_dielectric_constant": 10.27, "refractive_index": 1.791, "tauc_gap_ev": 6.037, "bulk_modulus_gpa": 125.998, "shear_modulus_gpa": 56.648, "electronic_dielectric_constant": 3.146, "hse06_gap_between_levels_at_gamma_ev": 5.433, "failures": [], "structure_from_the_learned_potential": {"cubic_cell_side_angstrom": 10.463, "positions_angstrom": {"Al": [[4.018, 10.109, 6.155], [6.211, 9.925, 2.436], [0.741, 2.611, 8.032], [0.23, 5.711, 4.808], [6.842, 6.771, 2.203], [4.532, 6.206, 10.117], [4.723, 3.122, 0.55], [2.506, 1.967, 5.836], [5.443, 5.016, 4.657], [6.771, 4.335, 8.59], [4.316, 2.87, 3.528], [0.405, 8.868, 1.074], [3.403, 9.091, 9.275], [0.002, 5.808, 1.919], [8.327, 4.863, 3.494], [1.358, 10.108, 7.82], [8.054, 3.382, 0.554], [9.892, 4.889, 9.588], [1.527, 7.003, 9.652], [5.253, 2.834, 6.343], [2.239, 1.28, 10.297], [2.39, 4.314, 10.329], [3.369, 8.279, 1.732], [7.851, 6.415, 6.223], [6.333, 8.377, 10.217], [6.875, 9.936, 5.449], [9.042, 3.885, 6.381], [7.885, 1.574, 7.698], [2.756, 5.378, 2.93]], "Hf": [[5.291, 7.328, 7.153], [9.117, 8.136, 3.51], [1.989, 7.923, 4.55], [7.564, 1.912, 3.822], [8.402, 0.042, 0.378], [9.335, 8.264, 8.573], [9.928, 0.136, 5.46]], "Lu": [[2.334, 5.336, 6.699], [2.95, 0.444, 2.68], [10.38, 2.714, 2.165]], "O": [[9.124, 1.95, 0.514], [7.53, 0.746, 2.203], [0.435, 6.986, 3.324], [3.245, 10.351, 10.452], [9.607, 1.506, 3.96], [5.56, 9.253, 6.352], [7.767, 7.708, 7.373], [5.853, 6.94, 0.737], [2.613, 5.684, 9.101], [1.265, 0.783, 6.233], [8.023, 8.196, 10.01], [6.489, 2.77, 7.617], [5.052, 8.326, 8.981], [6.407, 9.849, 0.619], [4.186, 1.436, 6.272], [5.553, 5.715, 8.651], [0.354, 9.246, 4.386], [4.076, 4.798, 0.587], [8.383, 9.168, 5.076], [6.324, 3.371, 10.36], [8.619, 6.419, 2.235], [1.705, 4.783, 1.582], [1.674, 8.536, 8.845], [10.325, 6.466, 8.875], [8.332, 4.168, 9.392], [0.622, 7.114, 0.733], [1.516, 1.538, 1.425], [9.444, 9.339, 1.975], [0.821, 3.82, 9.349], [8.189, 3.657, 4.886], [2.814, 2.167, 4.117], [2.013, 5.358, 4.525], [6.593, 5.456, 3.337], [3.07, 9.672, 4.748], [4.219, 4.58, 3.391], [4.479, 4.403, 6.153], [9.703, 4.563, 0.848], [4.547, 2.105, 1.997], [5.767, 2.955, 4.584], [3.228, 7.07, 2.981], [3.567, 7.197, 6.334], [1.855, 9.164, 2.026], [3.305, 7.563, 0.111], [10.164, 9.584, 10.077], [2.075, 3.161, 7.006], [7.894, 0.404, 8.919], [6.182, 6.374, 5.637], [6.114, 0.292, 4.113], [7.949, 3.398, 2.377], [7.864, 4.951, 7.168], [10.151, 9.644, 7.304], [8.876, 6.319, 4.825], [1.231, 1.121, 8.854], [7.776, 0.925, 6.028], [9.471, 2.448, 7.387], [0.948, 7.062, 5.981], [3.236, 2.733, 10.058], [3.172, 9.911, 7.662], [0.096, 4.661, 6.264], [10.148, 4.606, 3.368], [7.019, 8.352, 2.939], [4.496, 9.46, 2.312]]}}, "structure_relaxed_by_dft": {"cubic_cell_side_angstrom": 10.46, "positions_angstrom": {"Al": [[4.018, 10.112, 6.146], [6.218, 9.923, 2.438], [0.73, 2.609, 8.045], [0.231, 5.713, 4.806], [6.847, 6.77, 2.194], [4.527, 6.191, 10.118], [4.718, 3.106, 0.552], [2.499, 1.974, 5.838], [5.44, 5.021, 4.659], [6.766, 4.344, 8.582], [4.319, 2.864, 3.532], [0.41, 8.855, 1.065], [3.405, 9.09, 9.26], [10.456, 5.812, 1.918], [8.319, 4.867, 3.501], [1.351, 10.106, 7.81], [8.034, 3.391, 0.555], [9.881, 4.897, 9.591], [1.526, 6.999, 9.641], [5.252, 2.836, 6.349], [2.237, 1.263, 10.294], [2.383, 4.303, 10.337], [3.381, 8.266, 1.716], [7.849, 6.424, 6.226], [6.332, 8.38, 10.21], [6.871, 9.947, 5.446], [9.041, 3.887, 6.383], [7.884, 1.561, 7.702], [2.761, 5.369, 2.929]], "Hf": [[5.301, 7.345, 7.148], [9.12, 8.137, 3.515], [2.002, 7.915, 4.547], [7.563, 1.918, 3.827], [8.404, 0.041, 0.388], [9.331, 8.278, 8.571], [9.929, 0.137, 5.449]], "Lu": [[2.332, 5.33, 6.708], [2.959, 0.431, 2.691], [10.378, 2.723, 2.167]], "O": [[9.107, 1.955, 0.503], [7.549, 0.737, 2.215], [0.44, 6.981, 3.316], [3.253, 10.342, 10.445], [9.608, 1.512, 3.957], [5.559, 9.26, 6.348], [7.745, 7.722, 7.369], [5.845, 6.941, 0.735], [2.612, 5.672, 9.108], [1.262, 0.788, 6.228], [8.022, 8.181, 10.015], [6.496, 2.768, 7.617], [5.057, 8.341, 8.972], [6.414, 9.853, 0.618], [4.18, 1.44, 6.265], [5.546, 5.716, 8.656], [0.357, 9.241, 4.37], [4.072, 4.784, 0.597], [8.379, 9.181, 5.07], [6.313, 3.36, 10.353], [8.623, 6.414, 2.238], [1.7, 4.771, 1.592], [1.672, 8.534, 8.838], [10.316, 6.468, 8.869], [8.312, 4.2, 9.405], [0.627, 7.102, 0.728], [1.511, 1.517, 1.423], [9.446, 9.328, 1.963], [0.813, 3.82, 9.359], [8.187, 3.663, 4.887], [2.808, 2.177, 4.12], [2.018, 5.368, 4.522], [6.591, 5.465, 3.341], [3.07, 9.676, 4.739], [4.223, 4.574, 3.395], [4.469, 4.403, 6.153], [9.701, 4.56, 0.854], [4.547, 2.093, 2.002], [5.768, 2.956, 4.593], [3.228, 7.063, 2.967], [3.57, 7.21, 6.315], [1.86, 9.143, 2.016], [3.31, 7.558, 0.093], [10.163, 9.572, 10.067], [2.073, 3.153, 7.025], [7.914, 0.355, 8.896], [6.181, 6.362, 5.643], [6.101, 0.301, 4.109], [7.932, 3.402, 2.379], [7.863, 4.957, 7.165], [10.147, 9.643, 7.289], [8.873, 6.322, 4.824], [1.223, 1.116, 8.854], [7.778, 0.942, 6.018], [9.462, 2.457, 7.406], [0.935, 7.067, 5.969], [3.226, 2.721, 10.067], [3.164, 9.901, 7.645], [0.102, 4.657, 6.259], [10.141, 4.613, 3.377], [7.035, 8.351, 2.933], [4.509, 9.438, 2.31]]}}, "run_times": ["melt and quench on the learned potential PET-MAD-S 1.6 (with VASP's single points, to correct its pressure), 6 runs (98 to 103 atoms): 9,062 to 15,323 s each on 4 vCPUs (AMD EPYC).", "r²SCAN+rVV10 relaxation in VASP, 6 runs (98 to 103 atoms): 508 to 4,377 s each on 16 vCPUs (AMD EPYC, Intel Xeon).", "r²SCAN response to a field in VASP, 4 runs (98 to 101 atoms): 817 to 2,065 s each on 16 vCPUs (AMD EPYC, Intel Xeon).", "r²SCAN+rVV10 force constants in VASP, 4 runs (98 to 101 atoms): 532 to 788 s each on 16 vCPUs (AMD EPYC, Intel Xeon).", "r²SCAN+rVV10 elastic constants in VASP, 6 runs (98 to 103 atoms): 774 to 1,332 s each on 16 vCPUs (AMD EPYC, Intel Xeon).", "HSE06 levels in VASP, 4 runs (98 to 101 atoms): 236 to 289 s each on 16 vCPUs (AMD EPYC).", "r²SCAN optical spectrum in VASP, 4 runs (98 to 101 atoms): 398 to 541 s each on 16 vCPUs (AMD EPYC, Intel Xeon)."]}